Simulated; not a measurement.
{"formula": "Nb3Co3C", "space_group": "Fd-3m", "property": "electric field gradients and quadrupole couplings", "method": {"name": "r²SCAN", "program": "dft", "known_error": "In our tests on 74 crystals, none a known magnet or with a U, 83 quadrupole couplings lay typically 10% from the measured ones, but small ones can be far off, and in four salts with nearly degenerate d orbitals Fe's Mössbauer splittings were mostly 1.6 to 3 times too large."}, "notes": ["The gradients are for atoms at rest. Vzz is the tensor's principal value of largest size. A coupling is the size of eQVzz/h, for the isotope's tabulated quadrupole moment Q (Stone, IAEA, INDC(NDS)-0833, 2021). A site's number counts its element's sites in the structure's order.", "The gradients are those of the magnetic state, whose order, uneven filling of the orbitals or slight distortion can give a site a gradient or an asymmetry that the structure's symmetry forbids. Where it makes a site's atoms differ, the largest is given. An NQR line leaves out the hyperfine field of that order, which would split it.", "The remaining notes are on the crystal's structure and ground state.", "r²SCAN puts the magnetic metals Cr, Fe and Co too low in energy beside many of their compounds, so one that has been made can seem unstable, most of all where that element is among its competing phases.", "r²SCAN can give a metal moments that are too large, or that the real one lacks, and can choose the wrong order."], "caution": "Some of these results are doubtful; see the notes after them.", "structure": {"origin_choice": 2, "cell": {"a": 11.373}, "sites": [["Nb", "48f", 0.4322, 0.125, 0.125], ["Co", "16c", 0, 0, 0], ["Co", "32e", 0.2012, 0.2012, 0.2012], ["C", "16d", 0.5, 0.5, 0.5]], "relaxed_in": "r²SCAN", "starting_structure": "a calculated one from the Materials Project"}, "values": {"sites": {"Nb": {"Vzz_1e21_V_per_m2": -10.1, "asymmetry": 0.08, "Vzz_axis": "along ⟨110⟩", "isotope": "93Nb", "quadrupole_coupling_size_MHz": 78.4, "highest_NQR_line_MHz": 13.1}, "Co1": {"Vzz_1e21_V_per_m2": -6.79, "asymmetry": 0.0, "isotope": "59Co", "quadrupole_coupling_size_MHz": 68.9, "highest_NQR_line_MHz": 14.8}, "Co2": {"Vzz_1e21_V_per_m2": -1.62, "asymmetry": 0.0, "isotope": "59Co", "quadrupole_coupling_size_MHz": 16.5, "highest_NQR_line_MHz": 3.53}, "C": {"Vzz_1e21_V_per_m2": -0.16, "asymmetry": 0.0}}}, "ground_state": {"method": "r²SCAN", "program": "dft", "energy_above_hull_meV_per_atom": 36, "magnetic_order": "ferromagnetic"}, "notes_on_the_results": {"notes": ["Among the atoms of Nb, Vzz lies along 6 different directions.", "By Löwdin's projections, Nb's d orbitals hold 4.26 electrons, and dxy + dx²−y² − (dxz + dyz)/2 − dz² is +0.06, with z along the axis of Vzz. These counts move charge from anions to cations, so they compare only between sites with like neighbours, and to about 0.03 electron. A positive imbalance makes Vzz more positive, but uneven p orbitals, which aren't counted, often outweigh it.", "At Co1, Co2 and C, a coarser mesh of k-points may change the gradient by up to a quarter, or by 0.04 × 10²¹ V/m² where it is small."]}, "run_times": {"this_property": ["r²SCAN single point with electric field gradients, 2 runs (28 atoms, spin-polarised): 42 s (5×5×5 k-mesh) and 51 s (7×7×7 k-mesh) on 16 vCPUs (AMD EPYC).", "r²SCAN single point (28 atoms, 6×6×6 k-mesh, spin-polarised): 99 s on 16 vCPUs (AMD EPYC).", "Together these used 51 vCPU-minutes."]}}